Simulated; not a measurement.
{"defect": "Ga in place of Si", "place": "5.6 Å into the amorphous Si₃N₄ from interface 1, the metal face, (0001), of Al₀.₂₅Ga₀.₇₅N under Si₃N₄", "stack": "Si₃N₄ on the polar faces of Al₀.₂₅Ga₀.₇₅N", "series": ["Ga on the Si site of amorphous Si₃N₄ in a stack of Si₃N₄ on the polar faces of Al₀.₂₅Ga₀.₇₅N, by its depth at interface 1, the metal face, (0001), of Al₀.₂₅Ga₀.₇₅N under Si₃N₄"], "model": "The clean cell has 292 atoms and is 11.5 × 11.5 Å in the plane. It repeats 12 Å of Al₀.₂₅Ga₀.₇₅N and 11 Å of amorphous Si₃N₄, with no vacuum. In the plane the Al₀.₂₅Ga₀.₇₅N has r²SCAN's lattice constant of GaN (a = 3.184 Å). About a quarter of each plane's cations are Al, at random, but its band edges are an ordered alloy's. The film is one small network of about 3.0 g/cm³, which stands in for the glass. 10% of its atoms are H, which its band edges and permittivity leave out. Interface 1 has ten Ga–N and three Al–N bonds to the film. Interface 2 has seven N–Si bonds to the film, with three threefold N atoms left unbonded to it. Both faces' bonding was chosen by counting electrons, to fill every bond and to offset the crystal's polarisation. In r²SCAN the highest filled level, which lies mostly on N in the film, is 0.5 eV over the channel's valence edge. The cell has one twofold N atom, five fourfold N atoms and one fivefold Si atom. The cell has the bonds of a model of Si₃N₄ on the polar faces of GaN. That is one of 48 networks that were annealed by switching bonds under a model of springs, with 21 H atoms on chosen sorts of site. The learned potential PET-MAD relaxed the lowest, and r²SCAN chose among eight for a low energy, a clean gap, a small field in the channel and a usual density. The cell was aged until 47 anneals and pushes with PET-MAD proposed nothing that r²SCAN put 0.01 eV lower. r²SCAN then relaxed its atoms and its period. A real interface has many local structures, and this is only one.", "method": "Plane-wave PAW DFT in our DFT code, with waves that fade out about a cutoff of 510 eV and end at 561, the one k-point (¼, ¼, ¼) and 0.01 eV of Gaussian smearing. The meta-GGA r²SCAN and the screened hybrid HSE06 each relaxed all the atoms, at a fixed lattice. The learned potential PET-MAD, which knows no charge, relaxed 48 starts near this site and proposed 14 forms. Rough neutral single points, and then the relaxed states' orbitals, suggested which charges could be stable with the Fermi level between about 0.3 and 5.0 eV on HSE06's scale below. No charge past ±4 was tried, nor past ±2 in a cell that differs from the clean one only by an O atom or an added H. r²SCAN relaxed the likeliest forms, and some that were built by rule, with the charge +1, 0 or −1. In each charge that it held, it also relaxed any new form among the lowest two that another learned potential found from those forms and 32 or more distortions. That search had two rounds, whose starts and forms are counted together, repeats included. The second had more and other distortions, and handed up to twice as many forms to r²SCAN. HSE06 relaxed the lowest of them and further starts, with the charge +1, 0 or −1. Each charge's lowest state was then solved again, in every functional, with a free spin and a search for lower electronic states. A charge counts only if it stays at the defect. Its periodic images are removed by this study's own solution of Komsa and Pasquarello's model, with a Gaussian charge and a fitted dipole between layers of calculated permittivity, lined up at the far atoms. As a check, HSE06 relaxed each state again in a cell of twice the area, without that search. A layer's band edges are calculated apart, in the same functional on a k-mesh, and lined up by the potential at its inner atoms. They are the bulk material's, and lack a thin layer's confinement, though a monolayer's are those of the lone sheet. A crystal's have r²SCAN's shift from spin–orbit coupling, which nothing else has, and a glass's lie in the tails of its bands. No energy has vibrations or temperature.", "known_errors": "Against 10 measured levels of dangling bonds at Si and SiC under SiO₂, HSE06 was 0.58 eV off on average (28% of the gap). That failed our check, as it did no better between like cases than predicting no change. On Si its +1/0 levels were on average 0.31 eV too low (28%), and its 0/−1 levels 0.13 eV too high (12%). On SiC those of a C adatom over a second-layer C, which may not be the measured centre, were 2.01 eV too high (62%). On the hollow site, which was tried afterwards, its +1/0 level was 0.43 eV too low (13%), and its 0/−1 level 0.92 eV too high (28%). Against 46 measured levels of main-group defects in bulk crystals, placed in the middle of such stacks' channels, HSE06 gave a value for 43, and was 0.13 eV off on average (7% of the gap). That missed our marks, but beat predicting no change between like cases. Against 24 measured levels of transition metals placed likewise, HSE06 was 0.18 eV off on average (13% of the gap). That passed our check. Against 9 measured levels in insulators, which are less surely assigned, HSE06 gave a value for 7, and was 0.54 eV off on average (8% of the insulator's calculated gap), mostly too low. That missed our marks, but beat predicting no change between like cases. Against 36 measured valence offsets at insulators, HSE06 was 0.73 eV off on average (36% of their size), mostly too low. That missed our marks, but beat predicting no change between like cases. HSE06's isotropic hyperfine couplings were a median of 22% from 9 measured ones. That missed our marks, but beat predicting no change between like cases. This stack's HSE06 barrier for holes from Al₀.₂₅Ga₀.₇₅N into amorphous Si₃N₄, at its (0001) face, is 0.83 eV (19% of the latter layer's calculated gap) under one laboratory's measurement. This stack's HSE06 barrier for electrons from Al₀.₂₅Ga₀.₇₅N into amorphous Si₃N₄, at its (0001) face, is 0.70 eV (94%) over one laboratory's measurement. At the nitride's K centre (a dangling bond on Si with three N behind it), HSE06 had the neutral's spin on that Si, as measured, at 6 of 6 sites, and the measured negative U at 2 of 6 sites (with no value at 1). The mean of its two levels was 1.22 eV too low (27% of the gap). This is no independent check. A 4×4 k-mesh moved r²SCAN's formation energies of seven defects by up to 0.03 eV (about 1%) in a stack on Si that is 12 Å wide, and a Si vacancy's by 0.18 eV (about 5%) in one of 11 Å. The search for forms had one round unless the method says two, and it can miss a lower one, above all in a glass. After one round, a harder search put some charge over 0.1 eV lower in r²SCAN in 18 of 70 random defects, by 0.55 eV on average (19% of those formation energies) and up to 1.3. After two, a third round did so in 8 of 50 others, by 0.47 eV on average (23% of those formation energies) and up to 1.0. A state with fewer than two unpaired electrons had our DFT code's light search for lower electronic states, and its standard one lowered none of 180 such states. In 139 defects, VASP's r²SCAN levels on the same structures differed by 0.02 eV on average (0.8% of the first layer's HSE06 gap).", "notes": ["In HSE06 these atoms have left their sites in the clean stack, by up to 1.5 Å: in charge +1, Ga293. The energies and levels of such a charge include that rearrangement.", "In HSE06's charge +1 the stack's own anions have bonded to each other (N269–N285), which takes two holes. A level that makes such a bond may be the stack's own, and the search reaches it beside only some defects.", "A level within about 1 eV of an edge of amorphous Si₃N₄ may be that of a carrier which the glass traps by itself, beside the defect.", "In HSE06 the valence band of amorphous Si₃N₄ reaches into the gap of Al₀.₂₅Ga₀.₇₅N, to 0.52 eV, so a level or a Fermi level under that lies in that band."], "conventions": "Edges, levels and orbitals count from each functional's own valence edge of Al₀.₂₅Ga₀.₇₅N, where that layer comes nearest to the defect. A formation energy has the Fermi level there, and exchanges atoms with α-Ga and Si. A solid element has its r²SCAN structure, a dense k-mesh, and no spin unless it's Cr, Mn, Fe, Co or Ni. A hybrid's energy for a metal is a doubtful zero, as the program often warned there of an unstable state, and its search lowered Co and Ni by 0.1 to 0.3 eV an atom. Atoms keep their numbers in the clean stack. The near atoms' places count from the defect's centre, with z across the layers. Each is at its periodic image nearest that, so a bond may cross the cell's edge. An IAO charge is an atom's charge in our DFT code's intrinsic atomic orbitals. A distortion includes any shift of whole layers against each other, which so small a cell can exaggerate.", "the_site_in_the_clean_stack_in_HSE06": {"atoms": [{"atom": "Si205", "bonds_angstrom": ["N 1.651", "N 1.783", "N 1.811", "N 1.846"], "bond_angles_degrees": [87.4, 96.0, 107.0, 109.4, 125.7, 132.8], "iao_charge": 1.47}]}, "band_edges_eV": {"HSE06": {"Al₀.₂₅Ga₀.₇₅N": {"valence": 0.0, "conduction": 3.72}, "amorphous Si₃N₄": {"valence": 0.52, "conduction": 4.96}}, "HISS": {"Al₀.₂₅Ga₀.₇₅N": {"valence": 0.0, "conduction": 4.6}, "amorphous Si₃N₄": {"valence": 0.46, "conduction": 5.73}}, "TASK": {"Al₀.₂₅Ga₀.₇₅N": {"valence": 0.0, "conduction": 3.68}, "amorphous Si₃N₄": {"valence": 0.58, "conduction": 5.09}}, "r²SCAN": {"Al₀.₂₅Ga₀.₇₅N": {"valence": 0.0, "conduction": 2.9}, "amorphous Si₃N₄": {"valence": 0.6, "conduction": 4.15}}, "G₀W₀ from HSE06, in the bulk crystal, on HSE06's scale, with no like correction to the defect's levels": {"known_error": "G₀W₀'s edges aren't shown to be better than the hybrids'. It has no vertex terms or vibrations, its gap of Si is 1.41 eV, or 26% over the 1.12 measured at room temperature, and a start from r²SCAN made seven crystals' gaps 6 to 15% narrower.", "Al₀.₂₅Ga₀.₇₅N": {"valence": -0.83, "conduction": 3.66}}}, "lowest held charges as the Fermi level rises through the gap of Al₀.₂₅Ga₀.₇₅N": {"HSE06": ["+1", "0", "−1"], "HISS": ["+1", "0", "−1"], "TASK": ["+1", "0", "−1"], "r²SCAN": ["+1", "0", "−1"]}, "charge_transition_levels": [{"charges": "+1/0", "eV": {"HSE06": 1.46, "HISS": 1.46, "TASK": 0.93, "r²SCAN": 0.83}, "against Al₀.₂₅Ga₀.₇₅N": {"in the gap": ["HSE06", "HISS", "TASK", "r²SCAN"]}, "in_HSE06": {"both_charges_can_be_the_lowest": true, "mass_weighted_distortion_angstrom_root_u": 15.7, "note": "The two charges differ in their bonds, so the distortion and any relaxation energy include that rebonding, which may have a barrier.", "from the edges of Al₀.₂₅Ga₀.₇₅N, eV": {"over_valence": 1.46, "under_conduction": 2.26}, "from the edges of amorphous Si₃N₄, eV": {"over_valence": 0.95, "under_conduction": 3.5}, "eV in a cell of twice the area": 1.61}}, {"charges": "0/−1", "eV": {"HSE06": 1.63, "HISS": 2.14, "TASK": 1.11, "r²SCAN": 1.13}, "against Al₀.₂₅Ga₀.₇₅N": {"in the gap": ["HSE06", "HISS", "TASK", "r²SCAN"]}, "in_HSE06": {"both_charges_can_be_the_lowest": true, "mass_weighted_distortion_angstrom_root_u": 1.9, "from the edges of Al₀.₂₅Ga₀.₇₅N, eV": {"over_valence": 1.63, "under_conduction": 2.09}, "from the edges of amorphous Si₃N₄, eV": {"over_valence": 1.11, "under_conduction": 3.33}, "at the fixed atoms of charge 0": {"vertical_level_eV": 2.82, "relaxation_energy_eV": 1.2}, "at the fixed atoms of charge −1": {"vertical_level_eV": 0.74, "relaxation_energy_eV": 0.89}, "eV in a cell of twice the area": 1.64}}], "U = E(q+1) + E(q−1) − 2E(q), in eV, by q": {"0": {"HSE06": 0.16, "HISS": 0.68, "TASK": 0.18, "r²SCAN": 0.3}}, "charge_states": [{"charge": "+1", "formation_energy_eV": {"HSE06": 0.4, "HISS": 0.2, "r²SCAN": 0.99}, "in_HSE06": {"net_spin_moment_mu_B": 0, "atoms": [{"atom": "Ga293", "bonds_angstrom": {"N267": 1.823, "N268": 1.913, "N265": 1.916}, "bond_angles_degrees": [95.7, 96.6, 128.2], "iao_charge": 0.86}, {"atom": "Si222", "bonds_angstrom": {"N268": 1.741, "N271": 1.779, "N263": 1.79, "N256": 1.854}, "bond_angles_degrees": [88.8, 95.5, 107.3, 116.9, 119.2, 123.9], "iao_charge": 1.45, "iao_charge_in_the_clean_stack": 1.43}, {"atom": "N237", "bonds_angstrom": {"Si228": 1.68, "Si204": 1.686, "Si212": 1.701}, "bond_angles_degrees": [97.0, 122.9, 128.8], "iao_charge": -1.15, "iao_charge_in_the_clean_stack": -1.1}, {"atom": "Si223", "bonds_angstrom": {"N235": 1.711, "N177": 1.719, "N270": 1.746, "N250": 2.021}, "bond_angles_degrees": [81.1, 101.3, 103.0, 115.1, 126.8, 127.8], "iao_charge": 1.48, "iao_charge_in_the_clean_stack": 1.44}, {"atom": "N268", "bonds_angstrom": {"Si220": 1.659, "Si222": 1.741, "Ga293": 1.913}, "bond_angles_degrees": [107.5, 107.7, 114.4], "iao_charge": -1.1, "iao_charge_in_the_clean_stack": -1.09}], "new_bonds_angstrom": {"Si223–N250": 2.02, "N265–Ga293": 1.92, "N267–Ga293": 1.82, "N268–Ga293": 1.91, "N269–N285": 1.51}, "broken_bonds_angstrom": {"Si222–N237": 2.43, "Si223–N268": 3.09}, "largest_move_of_a_host_atom_angstrom": {"within 5 Å": 0.76, "beyond": 0.64}, "localised_orbitals": [{"eV": 4.29, "spin": "both", "filling": 0.0, "share_on_the_near_atoms": 0.6, "largest_shares": {"Ga293": 0.26, "N265": 0.06, "N285": 0.06, "N181": 0.05}}], "included_correction_for_periodic_images_eV": 0.13, "near_atoms_angstrom": {"Ga293": [0.42, 0.68, 0.57], "N285": [-0.98, 0.19, -1.52], "N265": [-0.59, -0.53, 1.65], "N267": [1.75, 0.3, -0.62], "Si213": [1.43, -1.25, -1.19], "N269": [-0.16, -0.97, -2.03], "N268": [1.55, 1.29, 1.98], "Si197": [-2.67, 0.49, -0.84], "N239": [1.26, -2.61, 0.0], "H182": [-1.25, 2.78, 0.02], "Si224": [-1.04, -2.17, 1.92], "Si216": [-1.04, 0.56, 2.91], "N181": [-0.3, 3.17, -0.1], "Si217": [2.76, 1.56, -1.16], "N245": [-1.99, -2.68, 0.53], "Si229": [-1.6, 1.16, -2.94], "Si222": [1.83, -0.05, 3.05], "N271": [2.24, -1.61, 2.29], "Si220": [0.81, 2.59, 2.7], "N256": [0.32, 0.23, 4.08], "N270": [3.66, 2.28, 0.25], "Si212": [3.85, -1.28, 1.69], "N250": [1.22, 4.04, 1.76], "N237": [4.12, 0.28, 2.31], "Si228": [4.7, 0.97, 0.89], "Si223": [3.02, 3.78, 0.88], "N263": [2.83, 0.54, 4.41], "N177": [2.9, 4.73, -0.55], "Si204": [4.6, 0.56, 3.9], "N235": [3.53, 4.63, 2.28]}}, "change of HSE06's formation energy in a cell of twice the area, eV": -0.13, "higher_forms_without_the_electronic_search": {"r²SCAN": [{"eV_higher": 0.25, "net_spin_moment_mu_B": 0, "new_bonds_angstrom": {"N181–Ga293": 2.18, "H182–N277": 1.06, "Si223–N250": 2.03, "N265–Ga293": 2.06, "N267–Ga293": 1.86, "N268–Ga293": 1.94, "N269–N285": 1.51}, "broken_bonds_angstrom": {"N181–H182": 1.76, "Si222–N237": 2.48, "Si223–N268": 3.04}}, {"eV_higher": 0.95, "net_spin_moment_mu_B": 0, "new_bonds_angstrom": {"Si223–N250": 2.02, "N265–Ga293": 1.91, "N267–Ga293": 1.87, "N268–Ga293": 2.07, "N285–Ga293": 1.96}, "broken_bonds_angstrom": {"Si222–N237": 2.47, "Si223–N268": 3.2}}, {"eV_higher": 1.34, "net_spin_moment_mu_B": 0, "new_bonds_angstrom": {"Si227–N283": 1.74, "Si234–N269": 1.74, "N239–Ga293": 2.12, "N265–Ga293": 1.82, "N267–Ga293": 1.92, "N271–Ga293": 1.85}, "broken_bonds_angstrom": {"Si227–N271": 3.22, "Si234–N283": 2.69}}, {"eV_higher": 1.54, "net_spin_moment_mu_B": 0, "new_bonds_angstrom": {"N245–Ga293": 2.1, "N265–Ga293": 1.93, "N269–Ga293": 2.03, "N285–Ga293": 1.81}}, {"eV_higher": 1.83, "net_spin_moment_mu_B": 0, "new_bonds_angstrom": {"Si227–N283": 1.94, "N239–N269": 1.58, "N239–Ga293": 2.04, "N265–Ga293": 1.84, "N267–Ga293": 1.96, "N285–Ga293": 1.82}, "broken_bonds_angstrom": {"Si222–N271": 3.46, "Si227–N239": 3.3}}]}}, {"charge": "0", "formation_energy_eV": {"HSE06": 1.86, "HISS": 1.66, "r²SCAN": 1.82}, "in_HSE06": {"net_spin_moment_mu_B": 1, "atoms": [{"atom": "Ga293", "bonds_angstrom": {"N285": 1.8, "N265": 1.856, "N267": 1.871}, "bond_angles_degrees": [114.8, 117.3, 127.3], "iao_charge": 0.94}, {"atom": "N271", "bonds_angstrom": {"Si212": 1.691, "Si222": 1.716}, "bond_angles_degrees": [106.5], "iao_charge": -0.81, "iao_charge_in_the_clean_stack": -1.05}, {"atom": "Si227", "bonds_angstrom": {"N283": 1.732, "N288": 1.78, "N239": 1.789, "N273": 1.792}, "bond_angles_degrees": [99.1, 101.0, 101.3, 107.8, 118.4, 123.9], "iao_charge": 1.45, "iao_charge_in_the_clean_stack": 1.44}, {"atom": "Si234", "bonds_angstrom": {"N286": 1.676, "N269": 1.737, "N236": 1.763, "N239": 1.77}, "bond_angles_degrees": [91.4, 101.6, 107.9, 108.4, 120.2, 128.0], "iao_charge": 1.46, "iao_charge_in_the_clean_stack": 1.48}, {"atom": "N283", "bonds_angstrom": {"Si232": 1.706, "Si191": 1.714, "Si227": 1.732}, "bond_angles_degrees": [108.8, 117.8, 123.0], "iao_charge": -1.14, "iao_charge_in_the_clean_stack": -1.14}], "new_bonds_angstrom": {"Si227–N283": 1.73, "Si234–N269": 1.74, "N265–Ga293": 1.86, "N267–Ga293": 1.87, "N285–Ga293": 1.8}, "broken_bonds_angstrom": {"Si227–N271": 3.26, "Si234–N283": 2.66}, "largest_move_of_a_host_atom_angstrom": {"within 5 Å": 1.09, "beyond": 0.26}, "hirshfeld_spins": {"N271": 0.67, "N237": 0.14}, "hyperfine_couplings_MHz": [{"atom": "N271", "isotope": "N-14", "isotropic": 62.1, "principal_values": [26.0, 27.3, 132.9]}, {"atom": "N237", "isotope": "N-14", "isotropic": 32.4, "principal_values": [22.9, 23.2, 51.0]}, {"atom": "Si212", "isotope": "Si-29", "isotropic": 12.6, "principal_values": [0.1, 17.6, 20.0]}, {"atom": "Si222", "isotope": "Si-29", "isotropic": 7.2, "principal_values": [-0.6, 10.8, 11.3]}], "localised_orbitals": [{"eV": 2.49, "spin": "down", "filling": 0.0, "share_on_the_near_atoms": 0.69, "largest_shares": {"N271": 0.62, "N237": 0.14}}], "included_correction_for_periodic_images_eV": 0.0, "near_atoms_angstrom": {"Ga293": [0.0, 0.0, 0.0], "N285": [-1.3, 0.3, -1.21], "N265": [-0.51, -0.67, 1.65], "N267": [1.74, 0.18, -0.67], "Si213": [1.82, -1.43, -1.19], "N269": [0.49, -1.86, -2.23], "H182": [-1.18, 2.7, 0.17], "Si216": [-0.96, 0.57, 2.77], "N239": [1.34, -2.76, -0.05], "Si197": [-2.92, 0.65, -0.78], "Si224": [-1.03, -2.28, 1.96], "N271": [2.29, -1.07, 2.1], "N268": [1.87, 2.01, 1.88], "Si217": [2.75, 1.48, -1.2], "N181": [-0.41, 3.32, -0.08], "Si229": [-1.61, 1.03, -2.77], "N245": [-2.04, -2.72, 0.54], "Si222": [2.17, 0.5, 2.78], "Si234": [0.66, -3.44, -1.53], "N288": [-0.19, -3.8, 2.17], "Si212": [3.89, -1.25, 1.58], "Si227": [1.28, -4.04, 1.2], "N286": [-0.78, -4.26, -1.73], "Si232": [-0.42, 4.7, 0.94], "N236": [1.97, -4.5, -2.06], "N283": [0.77, -5.4, 0.26], "N273": [2.73, -4.7, 2.02], "Si191": [1.34, 5.57, -1.03]}}, "change of HSE06's formation energy in a cell of twice the area, eV": 0.02, "higher_forms_without_the_electronic_search": {"r²SCAN": [{"eV_higher": 0.45, "net_spin_moment_mu_B": 1, "new_bonds_angstrom": {"Si227–N283": 1.73, "Si234–N269": 1.74, "N239–Ga293": 2.12, "N265–Ga293": 1.82, "N267–Ga293": 1.93, "N271–Ga293": 1.86}, "broken_bonds_angstrom": {"Si227–N271": 3.22, "Si234–N283": 2.69}}, {"eV_higher": 0.56, "net_spin_moment_mu_B": 1, "new_bonds_angstrom": {"N265–Ga293": 1.88, "N267–Ga293": 1.94, "N269–Ga293": 2.23, "N285–Ga293": 1.78}}, {"eV_higher": 0.76, "net_spin_moment_mu_B": 1, "new_bonds_angstrom": {"N245–Ga293": 2.1, "N265–Ga293": 1.95, "N269–Ga293": 2.01, "N285–Ga293": 1.81}}, {"eV_higher": 2.14, "net_spin_moment_mu_B": 1, "new_bonds_angstrom": {"Si223–N250": 2.03, "N265–Ga293": 1.97, "N267–Ga293": 1.89, "N268–Ga293": 2.01, "N269–N285": 1.48}, "broken_bonds_angstrom": {"Si222–N237": 2.51, "Si223–N268": 3.12}}]}}, {"charge": "−1", "formation_energy_eV": {"HSE06": 3.49, "HISS": 3.79, "r²SCAN": 2.95}, "in_HSE06": {"net_spin_moment_mu_B": 0, "atoms": [{"atom": "Ga293", "bonds_angstrom": {"N285": 1.816, "N265": 1.843, "N267": 1.866}, "bond_angles_degrees": [112.0, 113.4, 133.6], "iao_charge": 0.95}, {"atom": "Si227", "bonds_angstrom": {"N283": 1.76, "N288": 1.781, "N239": 1.784, "N273": 1.806}, "bond_angles_degrees": [97.7, 98.6, 98.6, 108.6, 118.6, 126.5], "iao_charge": 1.46, "iao_charge_in_the_clean_stack": 1.44}, {"atom": "N271", "bonds_angstrom": {"Si212": 1.658, "Si222": 1.702}, "bond_angles_degrees": [95.8], "iao_charge": -1.15, "iao_charge_in_the_clean_stack": -1.05}, {"atom": "Si234", "bonds_angstrom": {"N286": 1.677, "N269": 1.737, "N239": 1.745, "N236": 1.766}, "bond_angles_degrees": [91.4, 101.7, 108.3, 108.6, 119.8, 127.5], "iao_charge": 1.46, "iao_charge_in_the_clean_stack": 1.48}, {"atom": "N283", "bonds_angstrom": {"Si232": 1.707, "Si191": 1.714, "Si227": 1.76}, "bond_angles_degrees": [107.6, 118.4, 124.0], "iao_charge": -1.14, "iao_charge_in_the_clean_stack": -1.14}], "new_bonds_angstrom": {"Si227–N283": 1.76, "Si234–N269": 1.74, "N265–Ga293": 1.84, "N267–Ga293": 1.87, "N285–Ga293": 1.82}, "broken_bonds_angstrom": {"Si227–N271": 3.03, "Si234–N283": 2.66}, "largest_move_of_a_host_atom_angstrom": {"within 5 Å": 1.02, "beyond": 0.27}, "included_correction_for_periodic_images_eV": 0.13, "near_atoms_angstrom": {"Ga293": [0.02, 0.03, 0.04], "N285": [-1.27, 0.31, -1.2], "N265": [-0.63, -0.63, 1.63], "N267": [1.73, 0.18, -0.68], "Si213": [1.82, -1.43, -1.18], "N269": [0.5, -1.86, -2.26], "H182": [-1.17, 2.72, 0.18], "Si216": [-0.99, 0.58, 2.8], "Si197": [-2.89, 0.65, -0.77], "N239": [1.31, -2.76, -0.08], "Si224": [-1.03, -2.26, 1.96], "N271": [2.19, -1.23, 2.11], "N268": [1.87, 1.96, 1.88], "Si229": [-1.59, 1.04, -2.76], "Si217": [2.76, 1.48, -1.19], "N181": [-0.41, 3.34, -0.08], "N245": [-2.03, -2.73, 0.54], "Si222": [2.19, 0.35, 2.75], "Si234": [0.66, -3.44, -1.55], "Si212": [3.78, -1.23, 1.66], "Si227": [1.3, -3.98, 1.22], "N288": [-0.19, -3.77, 2.18], "N286": [-0.79, -4.26, -1.74], "Si232": [-0.4, 4.72, 0.94], "N236": [1.97, -4.5, -2.07], "N283": [0.79, -5.37, 0.28], "N273": [2.74, -4.71, 2.03], "Si191": [1.35, 5.58, -1.01]}}, "change of HSE06's formation energy in a cell of twice the area, eV": 0.04, "higher_forms_without_the_electronic_search": {"r²SCAN": [{"eV_higher": 0.39, "net_spin_moment_mu_B": 0, "new_bonds_angstrom": {"N265–Ga293": 1.91, "N267–Ga293": 1.95, "N269–Ga293": 2.18, "N285–Ga293": 1.78}}, {"eV_higher": 0.8, "net_spin_moment_mu_B": 0, "new_bonds_angstrom": {"Si227–N283": 1.73, "Si234–N269": 1.72, "N239–Ga293": 2.16, "N265–Ga293": 1.82, "N267–Ga293": 1.91, "N271–Ga293": 1.89}, "broken_bonds_angstrom": {"Si227–N271": 3.21, "Si234–N283": 2.7}}]}}], "to_add_to_HSE06's_formation_energies_eV": {"with Si from amorphous Si₃N₄ that is in equilibrium with the element N": -2.1}, "agreement_of_the_functionals": {"formation_energies_of_one_sign": "3 of 3"}, "run_times": ["r²SCAN relaxation in our DFT code (292 atoms): 58 s on 16 vCPUs (AMD EPYC).", "search of the defect's forms with the learned potential PET-MAD, 2 runs (292 atoms): 222 to 417 s each on 16 vCPUs (Intel Xeon).", "r²SCAN single point with a search for lower states in our DFT code (292 atoms): 137 s on 16 vCPUs (AMD EPYC).", "r²SCAN rough single points on the proposed forms in our DFT code, 4 runs (292 atoms): 125 to 164 s each on 16 vCPUs (AMD EPYC 9755, Intel Xeon, Intel Xeon 6975P-C).", "r²SCAN relaxation in our DFT code, 21 runs (292 atoms): 11 to 26 s each on one H100.", "relaxations with a learned potential, and not DFT, 6 runs (292 atoms): 9 to 19 s each on one shared H100.", "r²SCAN single point with a search for lower states in our DFT code, 5 runs (292 atoms): 12 to 17 s each on one H100.", "HSE06 relaxation in our DFT code (292 atoms): 342 s on 16 vCPUs (AMD EPYC).", "HSE06 single point with a search for lower states in our DFT code (292 atoms): 37 s on one H200.", "HSE06 relaxation in our DFT code, 6 runs (292 to 584 atoms): 18 to 98 s each on one H100.", "HSE06 single point with a search for lower states in our DFT code, 5 runs (292 atoms): 36 to 67 s each on one H100.", "HISS single point with a search for lower states in our DFT code, 3 runs (292 atoms): 52 to 116 s each on one H100.", "HISS single point with a search for lower states in our DFT code (292 atoms): 59 s on one H200.", "TASK single point with a search for lower states in our DFT code, 3 runs (292 atoms): 13 to 16 s each on one H100.", "TASK single point with a search for lower states in our DFT code (292 atoms): 134 s on 16 vCPUs (AMD EPYC).", "HSE06 relaxation in our DFT code (584 atoms): 32 s on one H200."]}